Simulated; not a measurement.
{"formula": "NiPtCu", "space_group": "I4mm", "property": "electric field gradients and quadrupole couplings", "method": {"name": "r²SCAN", "program": "our DFT code", "known_error": "These runs use our DFT code's usual PAW data, as the ground state did."}, "notes": ["The gradients are for atoms at rest. Vzz is the tensor's principal value of largest size. A coupling is the size of eQVzz/h, for the isotope's tabulated quadrupole moment Q (Stone, IAEA, INDC(NDS)-0833, 2021).", "Spin–orbit coupling is left out, which can move the gradients at and beside Pt. In our tests it moved some heavy elements' by next to nothing, and Bi's in Bi₂Se₃ by over half.", "We haven't compared a gradient at Pt with measurement, so the known error doesn't cover it.", "The gradients are those of the magnetic state, whose order, uneven filling of the orbitals or slight distortion can give a site a gradient or an asymmetry that the structure's symmetry forbids. Where it makes a site's atoms differ, the largest is given. An NQR line leaves out the hyperfine field of that order, which would split it.", "The remaining notes are on the crystal's structure and ground state.", "r²SCAN can give a metal moments that are too large, or that the real one lacks, and can choose the wrong order."], "caution": "Some of these results are doubtful; see the notes after them.", "structure": {"cell": {"a": 2.7, "c": 10.342}, "sites": [["Ni", "2a", 0, 0, 0], ["Pt", "2a", 0, 0, 0.3311], ["Cu", "2a", 0, 0, 0.6541]], "relaxed_in": "r²SCAN", "starting_structure": "a calculated one from the Alexandria database"}, "values": {"sites": {"Ni": {"Vzz_1e21_V_per_m2": 2.98, "asymmetry": 0.0, "isotope": "61Ni", "quadrupole_coupling_size_MHz": 11.7, "highest_NQR_line_MHz": 5.84}, "Pt": {"Vzz_1e21_V_per_m2": 6.93, "asymmetry": 0.0, "Vzz_axis": "along c"}, "Cu": {"Vzz_1e21_V_per_m2": -0.22, "asymmetry": 0.0, "isotope": "63Cu", "quadrupole_coupling_size_MHz": 1.19, "highest_NQR_line_MHz": 0.597}}}, "ground_state": {"method": "r²SCAN", "program": "our DFT code", "energy_above_hull_meV_per_atom": 87, "magnetic_order": "ferromagnetic", "kind_of_order_is_decided_in_this_method": false}, "notes_on_the_results": {"notes": ["By Löwdin's projections in our DFT code, Pt's d orbitals hold 9.08 electrons, and dxy + dx²−y² − (dxz + dyz)/2 − dz² is −0.10, with z along the axis of Vzz. These counts move charge from anions to cations, so they compare only between sites with like neighbours, and to about 0.03 electron. A positive imbalance makes Vzz more positive, but uneven p orbitals, which aren't counted, often outweigh it.", "The gradient at Pt is what is left of large parts that cancel.", "The gradient at Ni is less sure than the known error says. In our repeats of gradients over 0.3 × 10²¹ V/m² that passed our other checks, our DFT code's and VASP's sizes differed by over a quarter at 17 of 48 sites of Ni, against 4% of the sites of most other elements.", "At Ni and Cu, a coarser mesh of k-points may change the gradient by up to a quarter, or by 0.04 × 10²¹ V/m² where it is small.", "The remaining notes are on the crystal's structure and ground state.", "The magnetic order is undecided, since the lowest states are too close to rank with confidence."]}, "run_times": {"this_property": ["Our DFT code, r²SCAN single point with electric field gradients (3 atoms, 27,648 k-points, spin-polarised): 59 s on 16 vCPUs (Intel Xeon).", "Our DFT code, r²SCAN single point with electric field gradients on a coarser k-mesh as a check (3 atoms, 10,800 k-points, spin-polarised): 94 s on 4 vCPUs (Intel Xeon).", "Our DFT code, r²SCAN single point (3 atoms, 6,400 k-points, spin-polarised): 2.5 min on 4 vCPUs (Intel Xeon).", "Together these used 32 vCPU-minutes."]}}